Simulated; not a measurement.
{"formula": "Pd8AgAs2", "space_group": "C2/m", "property": "electric field gradients and quadrupole couplings", "method": {"name": "r²SCAN", "program": "dft", "known_error": "In our tests on 74 crystals, 83 quadrupole couplings of various elements lay typically 10% from the measured ones, and within 25% four times in five, though small ones can be far off."}, "notes": ["The gradients are for atoms at rest. Vzz is the tensor's principal value of largest size. A coupling is the size of eQVzz/h, for the isotope's tabulated quadrupole moment Q (Stone, IAEA, INDC(NDS)-0833, 2021). A site's number counts its element's sites in the structure's order."], "caution": "Some of these results are doubtful; see the notes after them.", "structure": {"cell": {"a": 7.423, "b": 11.031, "c": 4.471, "beta": 106.44}, "sites": [["Pd", "4g", 0, 0.244, 0], ["Pd", "4i", 0.3816, 0, 0.1774], ["Pd", "8j", 0.1952, 0.1256, 0.5922], ["Ag", "2a", 0, 0, 0], ["As", "4h", 0, 0.3223, 0.5]], "relaxed_in": "r²SCAN", "starting_structure": "a calculated one from the Alexandria database"}, "values": {"sites": {"Pd1": {"Vzz_1e21_V_per_m2": null}, "Pd2": {"Vzz_1e21_V_per_m2": null}, "Pd3": {"Vzz_1e21_V_per_m2": null}, "Ag": {"Vzz_1e21_V_per_m2": 0.62, "asymmetry": 0.08}, "As": {"Vzz_1e21_V_per_m2": 5.07, "asymmetry": 0.98, "isotope": "75As", "quadrupole_coupling_size_MHz": 38.1, "highest_NQR_line_MHz": 21.9}}}, "ground_state": {"method": "r²SCAN", "program": "dft", "energy_above_hull_meV_per_atom": 38, "magnetic_order": "none"}, "notes_on_the_results": {"notes": ["In 10²¹ V/m², Vzz comes out as +4.47 (asymmetry 0.36) at Pd1, +6.56 (asymmetry 0.81) at Pd2 and +3.53 (asymmetry 0.95) at Pd3. That isn't given as a value, since it's what is left of large parts that cancel, on which our codes have disagreed.", "By Löwdin's projections, As's p orbital along the axis of Vzz holds 1.10 electrons, and the two across it 1.16 each on average. These counts move charge from anions to cations, so they compare only between sites with like neighbours, and to about 0.03 electron. In our tests an imbalance of under 0.2 electron followed the gradient poorly.", "At Ag, a coarser mesh of k-points may change the gradient by up to a quarter, or by 0.04 × 10²¹ V/m² where it is small.", "Where the asymmetry is near 1, Vzz's sign and axis say little."]}, "run_times": {"this_property": ["r²SCAN single point with electric field gradients, 2 runs (11 atoms): 27 s (540 k-points) and 47 s (1,134 k-points) on 16 vCPUs (Intel Xeon).", "r²SCAN single point (11 atoms, 540 k-points): 20 s on 16 vCPUs (Intel Xeon).", "Together these used 25 vCPU-minutes."]}}